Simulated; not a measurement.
{"formula": "AgInTe2", "space_group": "I-42d", "property": "relaxed structure and ground state", "method": {"name": "optB88-vdW", "program": "VASP 6.6.1", "in_general": "The crystal is relaxed with density functional theory in VASP, a plane-wave PAW code, using optB88-vdW, a nonlocal van der Waals functional, with spin. DFT starts from a learned potential's guess (PET-MAD or PET-OMat) where that lies near the starting structure, and from the starting structure too where the guess goes far. A few collinear magnetic orders are tried wherever a moment survives, and the relaxation keeps the starting symmetry unless such an order lowers it. All this is at 0 K, for perfectly ordered crystals, without zero-point energy, spin–orbit coupling or a Hubbard U. VASP gives the energies, forces and stresses, and our own optimiser moves the atoms and the cell, with the stress corrected for the finite cutoff."}, "values": {"volume_Å3_per_atom": 34.71, "density_g_per_cm3": 5.71, "formation_energy_eV_per_atom": -0.232, "band_gap_eV": 0.0, "magnetic_order": "none"}, "structure": {"cell": {"a": 6.551, "c": 12.944}, "sites": [["Ag", "4a", 0, 0, 0], ["In", "4b", 0, 0, 0.5], ["Te", "8d", 0.2435, 0.25, 0.125]], "relaxed_in": "optB88-vdW", "starting_structure": "a measured one from the Crystallography Open Database", "before_relaxation": {"space_group": "I-42d", "cell": {"a": 6.467, "c": 12.633}, "sites": [["Ag", "4a", 0, 0, 0], ["In", "4b", 0, 0, 0.5], ["Te", "8d", 0.2618, 0.25, 0.125]]}}, "measured": ["Measured at an unlisted temperature: a = 6.467 Å and c = 12.633 Å (Kasiviswanathan et al., Journal of Materials Science Letters, 1986; COD 1509412). The relaxed volume is 5.1% larger. In the measured cell, the relaxed fractional coordinates put every atom within 0.12 Å of its measured place."], "notes_on_the_results": {"notes": ["Relaxed AgInTe₂: space group I-42d, 8 atoms in the primitive cell, 34.71 Å³ per atom, 5.71 g/cm³", "Neighbours: Ag has 4 Te at 2.80 Å [AgTe₄ tetrahedron]. In has 4 Te at 2.85 Å [InTe₄ tetrahedron]. Te has 2 Ag at 2.80 Å and 2 In at 2.85 Å.", "Formation energy: −0.232 eV per atom, from fcc Ag (space group Fm-3m), tetragonal In (space group I4/mmm) and trigonal Te (space group P3_121).", "Magnetism: no moments. No lower state came from starting with parallel spins.", "Band gap (optB88-vdW): none, or under 0.05 eV, as the valence and conduction bands touch or nearly do. They are at most 0.01 eV apart, and the search goes no further. The density of states at the Fermi level, averaged over about 0.1 eV, is under 0.02 per eV per atom."]}, "run_times": {"this_calculation": ["VASP, optB88-vdW single point, 4 runs (8 atoms): from 42 s (5×5×5 k-mesh, light settings) to 1.9 min (200 k-points) on 16 vCPUs, summing to 4.7 min.", "The learned potential PET-OMat, finite-difference Hessian to precondition DFT's relaxation (8 atoms): 12 s on 4 vCPUs (Intel Xeon).", "VASP, optB88-vdW relaxation (8 atoms, 75 k-points, 3 steps): 2.0 min on 16 vCPUs (AMD EPYC).", "VASP, optB88-vdW single point with band energies (8 atoms, 200 k-points, bands at 226 k-points): 7.5 min on 16 vCPUs (Intel Xeon).", "Together these used 3.8 vCPU-hours."]}}